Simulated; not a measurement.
{"formula": "BaSrO2", "space_group": "R-3m", "property": "Raman spectrum", "method": {"name": "harmonic modes at Γ, from force constants, Born charges and Raman tensors by perturbation theory in r²SCAN, with Placzek's formula for a powder's areas at 532 nm and 300 K, off resonance", "program": "The DFT code, with our own scripts for the modes, their symmetries and their areas", "known_error": "In our tests on 40 insulators, half of 110 measured Raman lines were met within 1.4%, and nine in ten within 7%; the line of largest area was the one that is measured strongest in 8 of 10 crystals (whose spectra we took from memory), and no efficiency was set against a measured one."}, "notes": ["Strongest means of largest area. Widths aren't calculated, and a narrow line may stand taller.", "Only a few kinds of bond are examined in naming a mode's motion, so it may also stretch others.", "The remaining notes are on the crystal's structure and ground state.", "The gap in r²SCAN is typically 20 to 30% too narrow, by our tests."], "caution": "Some of these results are doubtful; see the notes after them.", "structure": {"cell": {"a": 3.775, "c": 18.621}, "sites": [["Ba", "3a", 0, 0, 0], ["Sr", "3b", 0, 0, 0.5], ["O", "6c", 0, 0, 0.2448]], "relaxed_in": "r²SCAN", "starting_structure": "a calculated one from the Materials Project"}, "values": {"lines_allowed_by_symmetry": 2, "strongest_line_cm-1": 411, "strongest_line_percent_of_area": 58, "strongest_line_efficiency_1e-9_per_cm_per_sr": 22, "total_efficiency_1e-9_per_cm_per_sr": 38, "lines": [{"frequency_cm-1": 243, "symmetry": "Eg", "area_percent_of_strongest": 73, "kinetic_energy_and_motion": "O 100%; stretches Sr–O and Ba–O"}, {"frequency_cm-1": 411, "symmetry": "A1g", "area_percent_of_strongest": 100, "kinetic_energy_and_motion": "O 100%; stretches Ba–O and Sr–O"}], "optical_modes_by_where_symmetry_allows_them": {"Raman": "A1g + Eg", "infrared": "2A2u + 2Eu"}, "mean_electronic_permittivity": 3.74}, "ground_state": {"method": "r²SCAN", "program": "dft", "energy_above_hull_meV_per_atom": 23, "magnetic_order": "none"}, "notes_on_the_results": {"notes": ["The line at 243 cm⁻¹ is 73% as strong as the strongest, so the calculation's error could make them change places.", "In the vibration at 411 cm⁻¹, with the largest move of an atom taken as 0.1 Å, the first-order changes of length include +0.06 Å for Sr–O (2.62 Å long) and −0.06 Å for Ba–O (2.73 Å long).", "With a least direct gap of only 3.03 eV in r²SCAN, the Raman strengths are rough, and in our test a gap of 1.2 eV gave ZnO the wrong strongest line. They grow fast as a gap narrows, so any error in the gap shows in them, and a laser of 2.33 eV that is near the real gap, or above it, gives other strengths, by resonance.", "A separate calculation of its harmonic spectrum, by frozen waves, found no imaginary mode at its own wavevectors.", "The remaining notes are on the crystal's structure and ground state.", "Learned potentials relaxed some other structures of this formula and put them higher, and DFT didn't calculate them, so one may still be lower."]}, "run_times": {"this_property": ["r²SCAN DFPT Γ-point phonons, permittivity and Born charges with their ground state (4 atoms, 108 k-points, further k-points of its own for the field's response): 30 s on 4 vCPUs (Intel Xeon Platinum 8259CL).", "r²SCAN DFPT Raman tensors and χ⁽²⁾ with their ground state (4 atoms, 4×4×4 k-mesh, 7×7×7 k-mesh for the density and further k-points of its own for the field's response): 16 s on 16 vCPUs (AMD EPYC).", "Together these used 6.3 vCPU-minutes."]}}